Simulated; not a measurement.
{"formula": "Cs2KGdF6", "space_group": "I4/m", "property": "orbital make-up of the electronic states", "method": {"name": "r²SCAN, with Löwdin's projections of the states", "program": "our DFT code", "known_error": "In our tests on 61 crystals, our DFT code and VASP agreed within 0.05 eV on a centre and 1 point on a share nine times in ten, but another choice of orbitals often changes a share by 10 to 60% of itself, and typically moves a centre by 0.1 eV, or by 0.3 for an early metal's d and 0.7 for a metal's p."}, "notes": ["Our DFT code projects the states on free atoms' orbitals, made orthogonal by Löwdin's method, and our own script averages over energy, so counts and shares are approximate.", "A shell's centre is the mean energy of the middle 80% of its filled states, over all its element's atoms, and its marks are the means around their 10% and 90% points. Its count includes its share of the bonds, so a formally empty shell has one too.", "What a shell has below the lowest energy that is counted, as in the 2s bands of N, O and F, is left out, so its count can be short.", "r²SCAN puts Gd's filled 4f states about 3 eV too high, and its empty ones too low.", "Energies are from the valence-band top, and states are counted down to −12 eV, or −17 for Cs 5p and K 3p. A shell may have gaps between its marks, so its centre is a mean and needn't be a level. Weight in a distant band can pull a mark far out, and the centre too.", "The shares of the highest filled and the lowest empty state are means over any states that are degenerate with them. Those within 0.3 eV can differ, since a flatter band nearby can outweigh that state.", "The rest of the states lies in shells that aren't named, such as most elements' outer s, or in no orbital, as between the atoms. Most metals' empty p shells aren't projected on, so their neighbours' counts and shares take in part of that weight.", "The empty d shell of Cs isn't projected on, so the other atoms' shares take in part of that weight.", "The d shell of Gd is wide enough to take in part of the neighbours' states, so its weight in the filled states can be too high.", "These states are calculated without spin–orbit coupling, which would split Cs 5p and Gd 4f.", "The remaining notes are on the crystal's structure and ground state.", "The gap of a halide in r²SCAN is typically 25 to 35% too narrow, by our tests.", "r²SCAN can choose the wrong magnetic order, or give one to a crystal that really has none."], "caution": "The crystal's structure or ground state is in some doubt; see the notes after the results.", "structure": {"cell": {"a": 6.675, "c": 9.617}, "sites": [["Cs", "4d", 0, 0.5, 0.25], ["K", "2a", 0, 0, 0], ["Gd", "2b", 0, 0, 0.5], ["F", "4e", 0, 0, 0.2693], ["F", "8h", 0.2242, 0.3154, 0]], "relaxed_in": "r²SCAN", "starting_structure": "a calculated one from the Open Quantum Materials Database"}, "values": {"filled_shells": {"Cs 5p": {"electrons_per_atom": 5.9, "centre_eV": -5.34, "lower_mark_eV": -5.5, "upper_mark_eV": -4.8}, "K 3p": {"electrons_per_atom": 6.0, "centre_eV": -9.69, "lower_mark_eV": -9.7, "upper_mark_eV": -9.7}, "Gd 5d": {"electrons_per_atom": 1.0, "centre_eV": -1.96, "lower_mark_eV": -3.6, "upper_mark_eV": -1.6}, "Gd 4f": {"electrons_per_atom": 7.1, "centre_eV": -0.63, "lower_mark_eV": -1.6, "upper_mark_eV": 0.0}, "F 2p": {"electrons_per_atom": 5.7, "centre_eV": -1.41, "lower_mark_eV": -2.1, "upper_mark_eV": -0.8}}, "shares_within_0.3_eV_of_the_valence_band_top_percent": {"Gd 4f": 62, "F 2p": 36, "the rest": 2}, "shares_within_0.3_eV_of_the_conduction_band_bottom_percent": {"Gd 4f": 98, "F 2p": 1, "the rest": 1}, "shares_of_the_highest_filled_state_percent": {"Gd 4f": 59, "F 2p": 40, "the rest": 1}, "shares_of_the_lowest_empty_state_percent": {"Gd 4f": 99, "the rest": 1}, "other_spins_edge_below_the_valence_band_top_eV": 0.86, "other_spins_edge_above_the_conduction_band_bottom_eV": 0.22, "top_and_bottom_have_opposite_spins": true}, "ground_state": {"method": "r²SCAN", "program": "our DFT code", "energy_above_hull_meV_per_atom": 0, "magnetic_order": "ferromagnetic", "kind_of_order_is_decided_in_this_method": false}, "notes_on_the_results": {"notes": ["The highest energy at which Cs 5p holds most of the states is −5.17 eV, and the next band begins 2.75 eV above that. The highest energy at which K 3p holds most of the states is −9.67 eV, and the next band begins 4.00 eV above that.", "The remaining notes are on the crystal's structure and ground state.", "The crystal's relaxation began in space group P-1 with 10 atoms in the primitive cell, and ended within 0.03 Å of the higher symmetry of space group I4/m.", "The magnetic order is undecided, since the lowest states are too close to rank with confidence."]}, "run_times": {"this_property": ["Our DFT code, r²SCAN single point with density of states (10 atoms, 5×5×5 k-mesh, 1,200-point k-mesh for the density of states, spin-polarised): 3.3 min on 16 vCPUs (Intel Xeon)."]}}